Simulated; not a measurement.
{"formula": "CoNb2O6", "space_group": "Pbcn", "property": "the electronic and static permittivities, Born charges and optical vibrations at Γ", "method": {"name": "the dielectric response, starting from the crystal as relaxed in r²SCAN+U (U = 2.3 eV on Co)", "program": "our DFT code", "run_in": "r²SCAN+U, with HSE06's ε∞", "as_run": ["Our DFT code calculated the vibrations at Γ and the Born charges in r²SCAN+U, from the forces and the Berry phases with atoms moved, for the relaxed crystal, in its magnetic order. Perturbation theory here doesn't take that functional with spin, so the electronic permittivity is HSE06's, on the same structure. In our tests HSE06's electronic permittivity was 5% below the measured one in MnO, and 7 to 25% below PBEsol+U's in four oxides."], "by_quantity": ["birefringence: HSE06, on the structure from r²SCAN+U, of the electrons alone, at long wavelengths; in size", "electronic permittivity: HSE06, on the structure from r²SCAN+U", "refractive index: HSE06, on the structure from r²SCAN+U, of the electrons alone, at long wavelengths"], "in_general": "Perturbation theory gives the electronic permittivity and, except in most magnets, the Born charges. Where it can't take the ground state's functional, another stands in. Harmonic vibrations give the ions' part. Against measurements, r²SCAN's electronic permittivity was typically 5% off (HSE06's 2%), at worst 31% high or 66% low, and the top frequency 3%. Across 120 crystals, r²SCAN's static permittivity was typically 4% off below 20, and 21% above. Our DFT code gives the electrons' response and force constants. A repeat uses VASP. Our own scripts take slopes where runs give only forces or Berry phases, impose symmetry and sum rules, find the modes, and apply Gonze and Lee's formulas."}, "notes": ["Our DFT code calculated the vibrations at Γ and the Born charges in r²SCAN+U, from the forces and the Berry phases with atoms moved, for the relaxed crystal, in its magnetic order. Perturbation theory here doesn't take that functional with spin, so the electronic permittivity is HSE06's, on the same structure. In our tests HSE06's electronic permittivity was 5% below the measured one in MnO, and 7 to 25% below PBEsol+U's in four oxides."], "values": {"electronic_permittivity": "4.93 (in HSE06, on the structure from r²SCAN+U)", "static_permittivity": 23.9, "refractive_index": "2.221 (in HSE06, on the structure from r²SCAN+U)", "birefringence": "0.117 (in HSE06, on the structure from r²SCAN+U)", "lowest_optical_vibration_at_Γ_in_cm⁻¹": "73 (in r²SCAN+U)", "highest_vibration_at_Γ_without_the_longitudinal_shift_in_cm⁻¹": "875 (in r²SCAN+U)", "highest_vibration_at_Γ_with_the_longitudinal_shift_in_cm⁻¹": 879}, "structure": {"cell": {"a": 14.157, "b": 5.744, "c": 5.046}, "sites": [["Co", "4c", 0, 0.1588, 0.25], ["Nb", "8d", 0.1598, 0.3188, 0.7482], ["O", "8d", 0.0789, 0.1188, 0.907], ["O", "8d", 0.0958, 0.3947, 0.425], ["O", "8d", 0.2445, 0.3753, 0.0773]], "relaxed_in": "r²SCAN+U (U = 2.3 eV on Co)", "starting_structure": "a measured one from the Crystallography Open Database"}, "notes_on_the_results": {"notes": ["Electronic permittivity ε∞, with the ions held: 4.85 along a, 4.72 along b and 5.24 along c, with a mean of 4.93. Well below the gap and above the vibrations, the mean gives a refractive index of 2.221, and the birefringence is 0.117.", "Born charges in e, as means over directions: Co +2.73 (principal values +2.42, +2.43 and +3.35), Nb +6.22 (principal values +5.25, +6.11 and +7.29), O1 −2.27 (principal values −4.21, −1.47 and −1.13), O2 −2.58 (principal values −4.21, −2.43 and −1.12), O3 −2.73 (principal values −4.72, −2.48 and −0.99).", "Static permittivity, with the ions free and the cell held: 17.7 along a, 20.8 along b and 33.1 along c, with a mean of 23.9. Of the 18.9 that the ions add to the mean, 3.66 comes from the vibration at 222 cm⁻¹ (kinetic energy 74% O and 25% Nb), 2.40 from that at 237 cm⁻¹ (48% O, 36% Nb and 16% Co) and 2.21 from that at 249 cm⁻¹ (49% O and 47% Nb). The lowest vibration that adds 0.1 or more is at 126 cm⁻¹ (79% Nb and 17% Co), and adds 0.78. The polar vibrations' mean frequency, weighted by what each adds and taken over inverse squares, is 229 cm⁻¹.", "Optical vibrations at Γ, without the longitudinal shift, run from 73 to 875 cm⁻¹, and number 105. The lowest one's kinetic energy is 76% Nb and 24% O, and the highest one's 87% O and 13% Nb. With the field that a long polar wave brings, the highest frequency in any direction is 879 cm⁻¹.", "For comparison, the crystal was relaxed again and calculated wholly in PBEsol, with a U of 3.32 eV on Co. Its volume there is 1.3% smaller. That gives a mean electronic permittivity of 6.04 and a static one of 25.5, with the lowest vibration at 73 cm⁻¹."]}, "run_times": {"this_calculation": ["Our DFT code, r²SCAN+U finite-difference Γ-point phonons with their ground state (36 atoms, 40 k-points, spin-polarised): 58 min on 16 vCPUs (Intel Xeon).", "Our DFT code, r²SCAN+U single point with Berry-phase polarisation, 28 runs (36 atoms, 60 k-points, spin-polarised): 3.4 to 17 min each on 16 vCPUs, summing to 2.8 h.", "Our DFT code, HSE06 single point (36 atoms, 12 k-points, spin-polarised): 8.2 min on 16 vCPUs (Intel Xeon).", "Our DFT code, HSE06 DFPT permittivity and Born charges with their ground state (36 atoms, 12 k-points, spin-polarised): 20 min on 32 vCPUs (AMD EPYC).", "Our DFT code, PBEsol+U single point, 2 runs (36 atoms, 24 k-points, spin-polarised): 39 s each on 4 vCPUs.", "Our DFT code, PBEsol+U single point (36 atoms, 100 k-points, spin-polarised): 19 s on 16 vCPUs (AMD EPYC).", "Our DFT code, PBEsol+U search for the lowest filling of the orbitals (36 atoms, 9 k-points, spin-polarised, light settings): 5.8 min on 4 vCPUs (AMD EPYC).", "Our DFT code, PBEsol+U relaxation (36 atoms, 24 k-points, spin-polarised, 7 steps): 22 s on 16 vCPUs (AMD EPYC).", "Our DFT code, PBEsol+U single point with band energies, 3 runs (36 atoms, 100 k-points, spin-polarised): from 34 s (bands at 49 k-points) to 3.0 min (bands at 7 k-points) on 16 vCPUs, summing to 4.1 min.", "Our DFT code, PBEsol+U DFPT Γ-point phonons, permittivity and Born charges with their ground state (36 atoms, 40 k-points, 160-point k-mesh for the field's response in a reduced basis, spin-polarised): 49 min on 16 vCPUs (AMD EPYC).", "Together these used 88 vCPU-hours."]}}